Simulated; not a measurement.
{"formula": "ReH2Cl6", "space_group": "C2/c", "property": "refractive index and optical absorption", "method": {"name": "r²SCAN+rVV10 by independent particles, moved to HSE06's gap, without excitons, local fields, phonons or spin–orbit coupling", "program": "dft", "known_error": "We have no test on magnets, and in our tests on 54 other crystals with direct gaps over 1.2 eV, it missed the refractive index measured below the gap by 3% on average."}, "notes": ["Spin–orbit coupling, which is left out, may change the gap and this spectrum.", "The onsets share the error of HSE06's gap. In our one test on a magnet of a 4d or 5d metal HSE06's gap was about 2 eV wider than the measured one, and in 44 magnetic insulators of 3d metals it missed by 0.7 eV on average.", "The remaining notes are on the crystal's structure and ground state.", "Without a U, the gap in r²SCAN+rVV10 of a compound with moments on an open d shell can be several times too narrow.", "With spin–orbit coupling a gap in r²SCAN+rVV10 is usually too narrow, so it needn't be nearer the real one than the gap without.", "The magnetic orders were compared without spin–orbit coupling, which is strong on Re, and can change which is lowest.", "r²SCAN+rVV10 can choose the wrong magnetic order, or give one to a crystal that really has none."], "caution": "The crystal's structure or ground state is in some doubt; see the notes after the results.", "values": {"refractive_index_at_long_wavelengths": 1.9, "electronic_permittivity": 3.63, "refractive_index_at_589_nm": 1.98, "refractive_index_at_589_nm_by_polarisation": {"at 23° from a": 1.91, "at 10° from b": 1.97, "at 18° from c": 2.06}, "birefringence_at_long_wavelengths": 0.119, "birefringence_at_589_nm": 0.15, "abbe_number": null, "onset_of_direct_absorption_at_1_per_μm_eV": 2.62, "onset_above_band_gap_eV": 0.03, "onset_of_direct_absorption_at_10_per_μm_eV": 3.09, "direct_absorption_at_589_nm_per_μm": 0, "efficiency_of_an_ideal_solar_cell_0.5_μm_thick_by_direct_absorption_percent": 7.1}, "structure": {"cell": {"a": 12.301, "b": 10.832, "c": 5.979, "beta": 97.87}, "sites": [["Re", "4e", 0, 0.092, 0.25], ["H", "8f", 0.124, 0.4754, 0.7967], ["Cl", "8f", 0.1102, 0.0746, 0.6093], ["Cl", "8f", 0.1146, 0.2337, 0.1319], ["Cl", "8f", 0.1292, 0.4093, 0.6168]], "relaxed_in": "r²SCAN+rVV10", "starting_structure": "a calculated one from the Alexandria database"}, "ground_state": {"method": "r²SCAN+rVV10", "program": "dft", "energy_above_hull_meV_per_atom": 19, "magnetic_order": "antiferromagnetic"}, "notes_on_the_results": {"notes": ["Every transition is moved up by 1.04 eV, which makes the least direct gap 2.59 eV, as in HSE06. That is also its band gap.", "The transition across r²SCAN+rVV10's least direct gap is forbidden or nearly so: its Kane energy 2|p|²/m is under 0.01 eV. No transition at that point up to 3.0 eV higher has a mean Kane energy of 1 eV.", "Some polarisation reaches 1 per μm at 2.59 eV, and at 2.92 eV all of them do, a spread of 0.33 eV. The first polarisation lies at 37° from c and the last at 33° from b, 87° apart. In between, the strongest absorption falls back to 0.42 per μm, at 2.84 eV.", "Up to 10 eV, the mean ε₂, smoothed by 0.1 eV, has 5 peaks, of which the lowest in energy and the most prominent are 0.83 at 3.1 eV, 3.0 at 4.4 eV, 3.1 at 7.3 eV and 3.4 at 7.9 eV.", "The mean index rises by 0.0920 from 656 to 486 nm, for an Abbe number of 10.6, which doesn't count, since the crystal absorbs at or near those wavelengths.", "Sunlight (AM1.5G) offers 5.2 mA/cm² above the band gap of 2.59 eV, of which a film 500 nm thick on a mirror, with no reflection at its front, absorbs 3.4. With only the radiative loss of a perfect absorber with that gap, a film's efficiency would be 7.1%.", "In a magnet one shift for all transitions is crude, and those within an ion's own shell, which colour many such crystals, are missing. Its magnetic order, with its orbitals, has less symmetry than the given structure, and so adds to any difference between polarisations. Domains, or warmth, would average that part out. Local fields would lower the index and the absorption most for light polarised perpendicular to its chains. If p, d or f levels of Re form a band edge, spin–orbit coupling mixes them, which can brighten a weak or forbidden transition, though not one that parity forbids, and can shrink the spread between polarisations.", "The remaining notes are on the crystal's structure and ground state.", "In its magnetic order, a distortion strains the crystal by up to 0.3% and shifts atoms by up to 0.02 Å, which is averaged out in the structure that is given."]}, "run_times": {"this_property": ["HSE06 single point with band energies (36 atoms, 12 k-points, bands at 8 k-points, spin-polarised): 1.8 min on 32 vCPUs (Intel Xeon).", "r²SCAN+rVV10 single point with independent-particle optics (36 atoms, 64 k-points, 286 bands, k·p interpolation between the k-points, spin-polarised): 4.4 min on 16 vCPUs (Intel Xeon).", "r²SCAN+rVV10 single point with independent-particle optics (36 atoms, 64 k-points, 1 k-point for the optics, 79 empty bands, spin-polarised): 2.2 min on 16 vCPUs (Intel Xeon).", "Together these used 2.7 vCPU-hours."]}}